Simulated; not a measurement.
{"formula": "RuBi4Cl2", "space_group": "I4/m", "property": "relaxed structure and formation energy", "method": {"name": "r²SCAN+rVV10", "program": "dft"}, "notes": ["A learned potential took the relaxation's first steps, and DFT finished it. No distortion of lower symmetry was looked for, except any that an order of spins or orbitals brings, so the crystal may be unstable against one.", "The values with spin–orbit coupling rest on a further run, with no atom moved. All the others leave it out. In our tests on four compounds of Pb, formation energies lay 0.12 eV per atom below measured enthalpies on average without the coupling, and 0.03 below with it.", "The hull is built from a list of measured and predicted phases of these elements, in the same method. Most of those were relaxed by a learned potential and then loosely by DFT, which in a few left the potential's cell as it was.", "In our tests the cohesive energies of 22 transition metals missed by 0.4 eV per atom on average, and a compound carries its elements' errors in proportion.", "Without spin–orbit coupling, which lowers free atoms of Tl, Pb, Bi and Po, the cohesive energy is too high.", "A label such as Bi1 counts that element's sites, in the structure's order.", "The formation energy is relative to hcp Ru, rhombohedral Bi and Cl₂ molecules.", "Its two gaps alone don't show whether spin–orbit coupling has inverted the bands.", "Without spin–orbit coupling, the gap in r²SCAN+rVV10 of a compound of Pb, Bi or Po can be far wider than the real one, as it is in PbTe and Bi₂Te₃."], "caution": "Some of these results are doubtful; see the notes after them.", "values": {"formation_energy_eV_per_atom": -0.469, "energy_above_hull_meV_per_atom": 6, "cohesive_energy_eV_per_atom": 3.26, "band_gap_eV": 0.68, "gap_is_direct": false, "least_direct_gap_eV": 0.7, "density_g_per_cm3": 8.06, "volume_Å3_per_atom": 29.67, "magnetic_order": "none", "formation_energy_with_spin_orbit_eV_per_atom": -0.426, "band_gap_with_spin_orbit_eV": 0.74, "least_direct_gap_with_spin_orbit_eV": 0.77, "dimensions_of_bonding": 3, "is_polar": false, "nearest_neighbours_Å": {"Ru–Bi": 2.77, "Bi–Cl": 2.83}, "neighbours": {"Ru": "8 Bi (4 at 2.77 and 4 at 2.90 Å) and 1 Ru at 2.83 Å", "Bi1": "2 Ru at 2.77 Å, 2 Cl at 2.83 and 2.84 Å and 2 Bi at 3.36 Å", "Bi2": "2 Ru at 2.90 Å, 2 Bi at 3.02 Å and 1 Cl at 3.33 Å [2 more Cl at 3.84 Å]", "Cl": "3 Bi (1 at 2.83, 1 at 2.84 and 1 at 3.33 Å, the nearest two 73° apart)"}, "lowest_mixture_of_other_formulas": [{"formula": "Bi", "share_of_atoms": 0.476}, {"formula": "BiCl3", "space_group": "Cmc2_1", "share_of_atoms": 0.381, "formation_energy_eV_per_atom": -1.23, "structure_is_from": "our own calculations"}, {"formula": "Ru", "share_of_atoms": 0.143}], "energy_above_that_mixture_meV_per_atom": 0}, "structure": {"cell": {"a": 11.086, "c": 6.759}, "sites": [["Ru", "4e", 0, 0, 0.209], ["Bi", "8h", 0.1133, 0.1821, 0], ["Bi", "8h", 0.3116, 0.4604, 0], ["Cl", "8h", 0.0803, 0.6519, 0]], "relaxed_in": "r²SCAN+rVV10", "before_relaxation": {"source": "a calculated one, made by putting other elements into a structure from the Materials Project or the Crystallography Open Database and relaxing it with the learned potential PET-OMat", "space_group": "I4/m", "cell": {"a": 12.116, "c": 6.828}, "sites": [["Ru", "4e", 0, 0, 0.2109], ["Bi", "8h", 0.074, 0.1831, 0], ["Bi", "8h", 0.3327, 0.4405, 0], ["Cl", "8h", 0.1308, 0.6951, 0]]}}, "notes_on_the_results": {"notes": ["With a gap as narrow as this crystal's, r²SCAN+rVV10 can put the wrong valley lowest, as it does in Ge.", "The crystal's relaxation moved far from the starting structure.", "The crystal's strongest bonds, judged by their lengths, formed chains before its relaxation, and now form a three-dimensional network. A bond that joins them, Bi–Cl, has shortened from 3.94 to 3.33 Å.", "The crystal lies 6 meV per atom above another structure of this formula, one built by analogy with a form of RuBi₄I₂, in space group P-1. That structure has a formation energy of −0.475 eV per atom and 29.5 Å³ per atom, and is listed with 14 atoms in its primitive cell. On its own mesh of k-points, that structure's gap is 0.6 eV in r²SCAN+rVV10 (a full calculation, which looks between those k-points, may find it up to 1 eV narrower, or closed).", "No moments survive from a start with parallel spins.", "The band gap is indirect, from the zone-boundary point k = (1, 0, 0) to the zone-boundary point k = (0.5, 0.5, 0). The least direct gap lies at the zone-boundary point k = (0.5, 0.5, 0). Here k is in the reciprocal axes of the conventional cell."], "on_the_method": {"known_error": "On compounds with a large volume per atom in our tests, it missed measured formation enthalpies by 0.06 eV per atom and volumes by 1.7% on average. Its competing phases and elements may have used any of our builds. Put on one zero, their energies agreed within 0.13 meV per atom in nine of ten, but about one magnetic run in fifty ended in another state."}}, "run_times": {"relaxation_and_ground_state": ["The learned potential PET-MAD, first guess at the structure, which DFT may not use (14 atoms): 12 s on 4 vCPUs (Intel Xeon).", "r²SCAN+rVV10 single point, 2 runs (14 atoms): 13 s (32 k-points) and 32 s (24 k-points, spin-polarised) on 4 vCPUs (Intel Xeon).", "r²SCAN+rVV10 single point (14 atoms, 192 k-points): 7 s on 16 vCPUs (AMD EPYC).", "r²SCAN+rVV10 relaxation, 3 runs (14 atoms): from 7 s (45 k-points, 5 steps) to 21 s (24 k-points, 14 steps) on 16 vCPUs, summing to 37 s.", "r²SCAN+rVV10 single point with band energies (14 atoms, 48 k-points, bands at 62 k-points): 10 s on 16 vCPUs (Intel Xeon).", "r²SCAN+rVV10 single point with band energies (14 atoms, 48 k-points, bands at 8 k-points): 22 s on 4 vCPUs (Intel Xeon).", "r²SCAN+rVV10+SOC single point with band energies, 2 runs (14 atoms, 32 k-points): 11 s (bands at 10 k-points) and 27 s (with a search for the band edges over many further k-points) on 16 vCPUs.", "Together these used 30 vCPU-minutes."]}}